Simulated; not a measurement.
{"formula": "Cu3VSe4", "space_group": "P-43m", "property": "piezoelectric response", "method": {"name": "r²SCAN, from the Berry phases and stresses of strained cells, the Born charges and the vibrations at Γ, at 0 K", "program": "dft", "known_error": "In our tests of r²SCAN on three crystals like wurtzite, d₃₃ was 2 to 20% from the measured one, and a soft crystal's coefficients, or those whose electrons' and atoms' parts largely cancel, can be much further off."}, "notes": ["The coefficients are the independent ones of one domain, in Voigt's notation, with x along a and y in the plane of a and b. e is for a held strain, and d for a free crystal.", "The remaining notes are on the crystal's structure and ground state.", "r²SCAN puts Cu's and Ag's filled d levels too high, so such a compound's gap is typically 0.6 to 1.1 eV too narrow, and can close."], "structure": {"cell": {"a": 5.582}, "sites": [["Cu", "3c", 0, 0.5, 0.5], ["V", "1b", 0.5, 0.5, 0.5], ["Se", "4e", 0.2572, 0.2572, 0.2572]], "relaxed_in": "r²SCAN", "starting_structure": "a calculated one from the Materials Project"}, "values": {"largest_longitudinal_e_C_per_m2": 0.15, "largest_longitudinal_d_pC_per_N": 3.7, "largest_shear_d_pC_per_N": 6.5, "size_of_hydrostatic_d_pC_per_N": 0.0, "largest_longitudinal_g_mV_m_per_N": 51.0, "largest_thickness_coupling_k2_percent": 0.5, "largest_shear_thickness_coupling_k2_percent": 1.1, "largest_clamped_film_e31f_C_per_m2": 0.16, "largest_harvesting_figure_GPa": 0.4, "e_C_per_m2": {"e14": -0.13}, "d_pC_per_N": {"d14": -6.5}, "elastic_constants_GPa": {"C11": 79.3, "C12": 19.8, "C44": 20.0}}, "ground_state": {"method": "r²SCAN", "program": "dft", "energy_above_hull_meV_per_atom": 0, "magnetic_order": "none"}, "notes_on_the_results": {"notes": ["The longitudinal e is largest in size along [111], at −0.15 C/m². Of that, +0.16 comes from the electrons with the atoms held, and −0.31 from the atoms' shifts, to which the vibration at 138 cm⁻¹ (51% Se and 47% Cu, by kinetic energy) gives −0.19.", "A plate's most nearly longitudinal thickness vibration has a coupling k² of up to 0.5%, with the plate's normal along [111]. Along it, the static permittivity with the cell held is 8.2, and the stiffness against stretching is 66 GPa. A shear thickness vibration's k² is up to 1.1%, with the normal along [110].", "In a film that its substrate holds in the plane, the transverse coefficient e₃₁,f, which is the charge on its faces for a stretch in the plane, is up to 0.16 C/m² in size, with the film's normal along (x, y, z) = (0.40, 0.40, 0.82). The harvesting figure e₃₁,f²/ε is up to 0.4 GPa, with the normal along (x, y, z) = (0.40, 0.40, 0.82), where the film's relative permittivity is 8.2.", "In size, the largest longitudinal d is 3.7 pC/N, along [111]. The largest voltage coefficient g of a plate with electrodes on its faces, which is d over the free crystal's permittivity, both along its normal, is 51.0 mV m/N, along [111]. The largest shear coefficient of any cut is 6.5 pC/N in size, with the field along [001], and the shear in the plane normal to the field. The crystal isn't polar, so an equal pressure on all sides gives no polarisation."]}, "run_times": {"this_property": ["r²SCAN DFPT Γ-point phonons, permittivity and Born charges with their ground state (8 atoms, 128 k-points, 360-point k-mesh for the field's response in a reduced basis): 4.4 min on 16 vCPUs (Intel Xeon).", "r²SCAN single point with Berry-phase polarisation, 3 runs (8 atoms, 6×6×6 k-mesh): 47 to 91 s each on 4 vCPUs (AMD EPYC), summing to 3.7 min.", "Together these used 85 vCPU-minutes."]}}